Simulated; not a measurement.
{"material": "amorphous Nb₀.₉Mg₀.₁O₂.₀₁N₀.₂₂ on GaN", "family": "amorphous insulators on GaN and silicon carbide", "design": {"channel": "GaN", "host": "Nb", "guest": "Mg", "share": 0.1, "nitrogen": 0.1}, "what": "one periodic stack of amorphous Nb₀.₉Mg₀.₁O₂.₀₁N₀.₂₂ and GaN(0001), with two interfaces", "formula": "Ga120Mg3Nb30H18N128O75", "method": "Quenched from the melt with the learned potential PET-MAD, and partly relaxed in r²SCAN with the channel's inner planes held. The barriers use this stack's line-up, HSE06 edges for the channel, and dielectric-dependent PBE0 edges for the vibrating glass. The channel is two mirrored halves, whose backs are capped with hydrogen and face each other across a gap.", "check_against_measurements": {"summary": "Barriers for holes were compared with 18 photoemission values from three groups, mostly of simple oxides on GaN. A change of insulator within one group's values was 0.63 eV off, against 1.03 eV for predicting no change, but among the metal oxides alone it was hardly better than predicting no change. Barriers for electrons failed the same check (1.6 eV off, no better than no change), and oxynitrides, the interface's own dipole and the other properties are unchecked.", "properties": {"barrier for holes": {"bar": "missed, with an error in a change of 0.63 eV, where 0.5 was allowed and predicting no change gives 1.03", "least_change_taken_as_resolved": "0.65 eV"}}, "failed": {"barrier for electrons": "an error in a change of 1.63 eV, against a bar of 0.50 and 1.60 for predicting no change"}}, "known_limit": "Against 12 measured cases on GaN and SiC, ten of this method's conduction edges were within about 0.8 eV, as often high as low. MgO's was about 3 eV too low, and that of an oxide of Al and Ti 1.5 eV too high. So a change in the barrier for electrons between insulators was no better than predicting none.", "caveats": ["By our own rule, a cell is partly crystallised if its cations' strongest Bragg peak is over half a perfect crystal's. Glassy ones have 0.15 to 0.4 of it, and some lie between.", "The hybrid's gaps of these glasses can miss those of real films by about 2 eV either way. Silica's is 9.9 eV against a measured 8.9 (Afanas'ev and Stesmans, 2000), and MgO's barriers on GaN are 2.3 eV for holes and 0.1 for electrons, against a measured 1.2 and 2.8 (Supardan and colleagues, 2019)."], "quench_ps": 13.8, "partly_crystallised": false, "strongest_bragg_peak_of_the_cations": 0.345, "barriers_ev": {"electrons": 0.419, "holes": 0.81}, "r2scan_gap_at_one_k_point_ev": 2.422, "largest_force_left_ev_angstrom": 0.103, "structure_from_learned_potential": {"lattice_angstrom": [[9.567, 5.524, 0.0], [-9.567, 5.524, 0.0], [0.0, 0.0, 46.432]], "sites_fractional": [["Ga", 0.9986, 0.5051, 0.6047], ["Ga", 0.1662, 0.8406, 0.6047], ["Ga", 0.996, 0.0031, 0.6018], ["Ga", 0.1694, 0.3387, 0.6053], ["Ga", 0.3349, 0.6705, 0.6041], ["Ga", 0.3346, 0.1717, 0.6047], ["Ga", 0.4992, 0.5032, 0.6043], ["Ga", 0.6669, 0.837, 0.6041], ["Ga", 0.4983, 0.004, 0.6031], ["Ga", 0.6677, 0.3427, 0.6051], ["Ga", 0.8349, 0.6729, 0.6019], ["Ga", 0.8325, 0.171, 0.6047], ["N", 0.1673, 0.6724, 0.5919], ["N", 0.333, 0.0047, 0.5908], ["N", 0.1671, 0.1708, 0.5913], ["N", 0.3337, 0.5035, 0.5899], ["N", 0.4997, 0.837, 0.5902], ["N", 0.5007, 0.3376, 0.5903], ["N", 0.6655, 0.6704, 0.5908], ["N", 0.8298, 0.0051, 0.5896], ["N", 0.6666, 0.1745, 0.5913], ["N", 0.8328, 0.5039, 0.5897], ["N", 0.0015, 0.8382, 0.5889], ["N", 0.0006, 0.3373, 0.592], ["Ga", 0.1668, 0.6674, 0.5489], ["Ga", 0.333, 0.0006, 0.5485], ["Ga", 0.1674, 0.1677, 0.5487], ["Ga", 0.3335, 0.5002, 0.5484], ["Ga", 0.4998, 0.8335, 0.5483], ["Ga", 0.5006, 0.334, 0.5485], ["Ga", 0.6661, 0.6671, 0.5484], ["Ga", 0.8323, 0.0005, 0.5479], ["Ga", 0.667, 0.1683, 0.5488], ["Ga", 0.833, 0.4999, 0.5481], ["Ga", 0.0006, 0.8338, 0.5476], ["Ga", 0.0002, 0.3336, 0.549], ["N", 0.0, 0.5, 0.5346], ["N", 0.1667, 0.8333, 0.5346], ["N", 0.0, 0.0, 0.5346], ["N", 0.1667, 0.3333, 0.5346], ["N", 0.3333, 0.6667, 0.5346], ["N", 0.3333, 0.1667, 0.5346], ["N", 0.5, 0.5, 0.5346], ["N", 0.6667, 0.8333, 0.5346], ["N", 0.5, 0.0, 0.5346], ["N", 0.6667, 0.3333, 0.5346], ["N", 0.8333, 0.6667, 0.5346], ["N", 0.8333, 0.1667, 0.5346], ["Ga", 0.0, 0.5, 0.4924], ["Ga", 0.1667, 0.8333, 0.4924], ["Ga", 0.0, 0.0, 0.4924], ["Ga", 0.1667, 0.3333, 0.4924], ["Ga", 0.3333, 0.6667, 0.4924], ["Ga", 0.3333, 0.1667, 0.4924], ["Ga", 0.5, 0.5, 0.4924], ["Ga", 0.6667, 0.8333, 0.4924], ["Ga", 0.5, 0.0, 0.4924], ["Ga", 0.6667, 0.3333, 0.4924], ["Ga", 0.8333, 0.6667, 0.4924], ["Ga", 0.8333, 0.1667, 0.4924], ["N", 0.1667, 0.6667, 0.4786], ["N", 0.3333, 1.0, 0.4786], ["N", 0.1667, 0.1667, 0.4786], ["N", 0.3333, 0.5, 0.4786], ["N", 0.5, 0.8333, 0.4786], ["N", 0.5, 0.3333, 0.4786], ["N", 0.6667, 0.6667, 0.4786], ["N", 0.8333, 1.0, 0.4786], ["N", 0.6667, 0.1667, 0.4786], ["N", 0.8333, 0.5, 0.4786], ["N", 0.0, 0.8333, 0.4786], ["N", 1.0, 0.3333, 0.4786], ["Ga", 0.1667, 0.6667, 0.4365], ["Ga", 0.3333, 1.0, 0.4365], ["Ga", 0.1667, 0.1667, 0.4365], ["Ga", 0.3333, 0.5, 0.4365], ["Ga", 0.5, 0.8333, 0.4365], ["Ga", 0.5, 0.3333, 0.4365], ["Ga", 0.6667, 0.6667, 0.4365], ["Ga", 0.8333, 1.0, 0.4365], ["Ga", 0.6667, 0.1667, 0.4365], ["Ga", 0.8333, 0.5, 0.4365], ["Ga", 0.0, 0.8333, 0.4365], ["Ga", 1.0, 0.3333, 0.4365], ["N", 0.0, 0.5, 0.4227], ["N", 0.1667, 0.8333, 0.4227], ["N", 0.0, 0.0, 0.4227], ["N", 0.1667, 0.3333, 0.4227], ["N", 0.3333, 0.6667, 0.4227], ["N", 0.3333, 0.1667, 0.4227], ["N", 0.5, 0.5, 0.4227], ["N", 0.6667, 0.8333, 0.4227], ["N", 0.5, 0.0, 0.4227], ["N", 0.6667, 0.3333, 0.4227], ["N", 0.8333, 0.6667, 0.4227], ["N", 0.8333, 0.1667, 0.4227], ["Ga", 0.0, 0.5, 0.3805], ["Ga", 0.1667, 0.8333, 0.3805], ["Ga", 0.0, 0.0, 0.3805], ["Ga", 0.1667, 0.3333, 0.3805], ["Ga", 0.3333, 0.6667, 0.3805], ["Ga", 0.3333, 0.1667, 0.3805], ["Ga", 0.5, 0.5, 0.3805], ["Ga", 0.6667, 0.8333, 0.3805], ["Ga", 0.5, 0.0, 0.3805], ["Ga", 0.6667, 0.3333, 0.3805], ["Ga", 0.8333, 0.6667, 0.3805], ["Ga", 0.8333, 0.1667, 0.3805], ["N", 0.1667, 0.6667, 0.3668], ["N", 0.3333, 1.0, 0.3668], ["N", 0.1667, 0.1667, 0.3668], ["N", 0.3333, 0.5, 0.3668], ["N", 0.5, 0.8333, 0.3668], ["N", 0.5, 0.3333, 0.3668], ["N", 0.6667, 0.6667, 0.3668], ["N", 0.8333, 1.0, 0.3668], ["N", 0.6667, 0.1667, 0.3668], ["N", 0.8333, 0.5, 0.3668], ["N", 0.0, 0.8333, 0.3668], ["N", 1.0, 0.3333, 0.3668], ["H", 0.3333, 1.0, 0.3448], ["H", 0.1667, 0.1667, 0.3448], ["H", 0.3333, 0.5, 0.3448], ["H", 0.5, 0.8333, 0.3448], ["H", 0.6667, 0.6667, 0.3448], ["H", 0.6667, 0.1667, 0.3448], ["H", 0.8333, 0.5, 0.3448], ["H", 0.0, 0.8333, 0.3448], ["H", 1.0, 0.3333, 0.3448], ["Ga", 0.0003, 0.508, 0.0001], ["Ga", 0.1687, 0.8395, 0.9984], ["Ga", 0.9989, 0.0026, 0.9982], ["Ga", 0.1672, 0.337, 0.0002], ["Ga", 0.3322, 0.6705, 0.9998], ["Ga", 0.3355, 0.1692, 0.0008], ["Ga", 0.496, 0.5023, 0.0004], ["Ga", 0.6669, 0.8346, 0.001], ["Ga", 0.5004, 0.0027, 0.0017], ["Ga", 0.6701, 0.3388, 0.0007], ["Ga", 0.8301, 0.6695, 0.0013], ["Ga", 0.8337, 0.1689, 0.001], ["N", 0.1678, 0.6731, 0.0138], ["N", 0.3336, 0.002, 0.0147], ["N", 0.1669, 0.169, 0.0131], ["N", 0.332, 0.5039, 0.0144], ["N", 0.5002, 0.8352, 0.0142], ["N", 0.5019, 0.3386, 0.0136], ["N", 0.6632, 0.6669, 0.0147], ["N", 0.8335, 0.0012, 0.0143], ["N", 0.6674, 0.1705, 0.014], ["N", 0.8342, 0.5059, 0.015], ["N", 0.9998, 0.8361, 0.013], ["N", 0.0005, 0.3392, 0.0132], ["Ga", 0.1671, 0.6681, 0.0555], ["Ga", 0.3329, 0.9995, 0.0561], ["Ga", 0.1663, 0.1665, 0.0554], ["Ga", 0.3333, 0.5008, 0.056], ["Ga", 0.4999, 0.8331, 0.056], ["Ga", 0.5005, 0.3342, 0.0558], ["Ga", 0.6661, 0.6664, 0.0563], ["Ga", 0.8337, 0.9996, 0.0559], ["Ga", 0.6671, 0.1673, 0.056], ["Ga", 0.8339, 0.5011, 0.0563], ["Ga", 0.0006, 0.834, 0.0552], ["Ga", 0.0005, 0.3347, 0.0556], ["N", 0.0, 0.5, 0.0697], ["N", 0.1667, 0.8333, 0.0697], ["N", 0.0, 0.0, 0.0697], ["N", 0.1667, 0.3333, 0.0697], ["N", 0.3333, 0.6667, 0.0697], ["N", 0.3333, 0.1667, 0.0697], ["N", 0.5, 0.5, 0.0697], ["N", 0.6667, 0.8333, 0.0697], ["N", 0.5, 0.0, 0.0697], ["N", 0.6667, 0.3333, 0.0697], ["N", 0.8333, 0.6667, 0.0697], ["N", 0.8333, 0.1667, 0.0697], ["Ga", 0.0, 0.5, 0.1119], ["Ga", 0.1667, 0.8333, 0.1119], ["Ga", 0.0, 0.0, 0.1119], ["Ga", 0.1667, 0.3333, 0.1119], ["Ga", 0.3333, 0.6667, 0.1119], ["Ga", 0.3333, 0.1667, 0.1119], ["Ga", 0.5, 0.5, 0.1119], ["Ga", 0.6667, 0.8333, 0.1119], ["Ga", 0.5, 0.0, 0.1119], ["Ga", 0.6667, 0.3333, 0.1119], ["Ga", 0.8333, 0.6667, 0.1119], ["Ga", 0.8333, 0.1667, 0.1119], ["N", 0.1667, 0.6667, 0.1257], ["N", 0.3333, 1.0, 0.1257], ["N", 0.1667, 0.1667, 0.1257], ["N", 0.3333, 0.5, 0.1257], ["N", 0.5, 0.8333, 0.1257], ["N", 0.5, 0.3333, 0.1257], ["N", 0.6667, 0.6667, 0.1257], ["N", 0.8333, 1.0, 0.1257], ["N", 0.6667, 0.1667, 0.1257], ["N", 0.8333, 0.5, 0.1257], ["N", 0.0, 0.8333, 0.1257], ["N", 1.0, 0.3333, 0.1257], ["Ga", 0.1667, 0.6667, 0.1678], ["Ga", 0.3333, 1.0, 0.1678], ["Ga", 0.1667, 0.1667, 0.1678], ["Ga", 0.3333, 0.5, 0.1678], ["Ga", 0.5, 0.8333, 0.1678], ["Ga", 0.5, 0.3333, 0.1678], ["Ga", 0.6667, 0.6667, 0.1678], ["Ga", 0.8333, 1.0, 0.1678], ["Ga", 0.6667, 0.1667, 0.1678], ["Ga", 0.8333, 0.5, 0.1678], ["Ga", 0.0, 0.8333, 0.1678], ["Ga", 1.0, 0.3333, 0.1678], ["N", 0.0, 0.5, 0.1816], ["N", 0.1667, 0.8333, 0.1816], ["N", 0.0, 0.0, 0.1816], ["N", 0.1667, 0.3333, 0.1816], ["N", 0.3333, 0.6667, 0.1816], ["N", 0.3333, 0.1667, 0.1816], ["N", 0.5, 0.5, 0.1816], ["N", 0.6667, 0.8333, 0.1816], ["N", 0.5, 0.0, 0.1816], ["N", 0.6667, 0.3333, 0.1816], ["N", 0.8333, 0.6667, 0.1816], ["N", 0.8333, 0.1667, 0.1816], ["Ga", 0.0, 0.5, 0.2237], ["Ga", 0.1667, 0.8333, 0.2237], ["Ga", 0.0, 0.0, 0.2237], ["Ga", 0.1667, 0.3333, 0.2237], ["Ga", 0.3333, 0.6667, 0.2237], ["Ga", 0.3333, 0.1667, 0.2237], ["Ga", 0.5, 0.5, 0.2237], ["Ga", 0.6667, 0.8333, 0.2237], ["Ga", 0.5, 0.0, 0.2237], ["Ga", 0.6667, 0.3333, 0.2237], ["Ga", 0.8333, 0.6667, 0.2237], ["Ga", 0.8333, 0.1667, 0.2237], ["N", 0.1667, 0.6667, 0.2375], ["N", 0.3333, 1.0, 0.2375], ["N", 0.1667, 0.1667, 0.2375], ["N", 0.3333, 0.5, 0.2375], ["N", 0.5, 0.8333, 0.2375], ["N", 0.5, 0.3333, 0.2375], ["N", 0.6667, 0.6667, 0.2375], ["N", 0.8333, 1.0, 0.2375], ["N", 0.6667, 0.1667, 0.2375], ["N", 0.8333, 0.5, 0.2375], ["N", 0.0, 0.8333, 0.2375], ["N", 1.0, 0.3333, 0.2375], ["H", 0.3333, 1.0, 0.2595], ["H", 0.1667, 0.1667, 0.2595], ["H", 0.3333, 0.5, 0.2595], ["H", 0.5, 0.8333, 0.2595], ["H", 0.6667, 0.6667, 0.2595], ["H", 0.6667, 0.1667, 0.2595], ["H", 0.8333, 0.5, 0.2595], ["H", 0.0, 0.8333, 0.2595], ["H", 1.0, 0.3333, 0.2595], ["O", 0.688, 0.9797, 0.9169], ["O", 0.1716, 0.3362, 0.7648], ["Nb", 0.8483, 0.5382, 0.668], ["Nb", 0.0336, 0.7018, 0.8507], ["Nb", 0.2774, 0.0648, 0.7698], ["O", 0.2108, 0.8645, 0.7782], ["O", 0.6328, 0.2731, 0.8544], ["O", 0.1571, 0.8757, 0.644], ["O", 0.2017, 0.767, 0.7061], ["O", 0.2151, 0.6185, 0.7558], ["O", 0.8755, 0.2348, 0.8551], ["O", 0.0155, 0.9793, 0.6962], ["O", 0.1733, 0.9098, 0.8497], ["O", 0.8491, 0.1509, 0.9623], ["O", 0.1834, 0.8658, 0.9588], ["Nb", 0.3614, 0.4622, 0.857], ["O", 0.4973, 0.1929, 0.6946], ["N", 0.6752, 0.4885, 0.6996], ["Nb", 0.2996, 0.493, 0.9335], ["O", 0.9367, 0.949, 0.905], ["O", 0.0606, 0.0925, 0.8544], ["O", 0.176, 0.7043, 0.8779], ["O", 0.9673, 0.5133, 0.6435], ["Nb", 0.8843, 0.0657, 0.9315], ["Nb", 0.8398, 0.3642, 0.8213], ["O", 0.6739, 0.3867, 0.6458], ["O", 0.3959, 0.27, 0.7665], ["O", 0.4642, 0.5554, 0.749], ["O", 0.1964, 0.3652, 0.6447], ["Nb", 0.8913, 0.0767, 0.8429], ["Nb", 0.4904, 0.3361, 0.6689], ["O", 0.7591, 0.4564, 0.805], ["O", 0.9091, 0.0964, 0.8053], ["Nb", 0.639, 0.6364, 0.9356], ["O", 0.999, 0.5522, 0.9616], ["N", 0.7093, 0.2744, 0.7412], ["Nb", 0.3342, 0.7509, 0.8539], ["N", 0.9889, 0.9949, 0.9577], ["Nb", 0.3814, 0.0524, 0.9338], ["O", 0.9079, 0.0789, 0.7438], ["Nb", 0.1233, 0.5972, 0.7175], ["O", 0.1745, 0.0989, 0.801], ["Nb", 0.9336, 0.939, 0.7335], ["O", 0.6975, 0.1641, 0.8092], ["O", 0.3746, 0.8685, 0.9163], ["O", 0.4863, 0.4888, 0.6443], ["Nb", 0.221, 0.0911, 0.8395], ["O", 0.8548, 0.6903, 0.6417], ["Nb", 0.5633, 0.1234, 0.7224], ["O", 0.5081, 0.6582, 0.6909], ["Nb", 0.8372, 0.502, 0.9364], ["O", 0.9799, 0.7037, 0.9214], ["O", 0.4273, 0.0451, 0.751], ["Nb", 0.7912, 0.4633, 0.7314], ["O", 0.5077, 0.9988, 0.6432], ["O", 0.7214, 0.3666, 0.9626], ["O", 0.9075, 0.8269, 0.769], ["O", 0.7476, 0.7852, 0.7225], ["Mg", 0.5458, 0.3407, 0.8844], ["O", 0.1693, 0.411, 0.8615], ["O", 0.2108, 0.5114, 0.6978], ["O", 0.3676, 0.1998, 0.6442], ["Nb", 0.1381, 0.6789, 0.7841], ["Nb", 0.007, 0.8683, 0.6632], ["O", 0.3252, 0.6751, 0.9598], ["Nb", 0.7086, 0.704, 0.8594], ["O", 0.8758, 0.4097, 0.9078], ["N", 0.2273, 0.6887, 0.8206], ["O", 0.6496, 0.811, 0.9612], ["O", 0.6289, 0.0138, 0.7022], ["Nb", 0.3497, 0.4077, 0.7742], ["O", 0.5687, 0.51, 0.8628], ["O", 0.4785, 0.6756, 0.9209], ["O", 0.3537, 0.2484, 0.8593], ["Nb", 0.0116, 0.3725, 0.887], ["O", 0.9593, 0.9753, 0.6403], ["O", 0.3459, 0.655, 0.6436], ["O", 0.7036, 0.731, 0.9005], ["O", 0.952, 0.4938, 0.852], ["O", 0.3935, 0.3906, 0.6936], ["Mg", 0.9738, 0.2288, 0.7732], ["O", 0.7459, 0.8979, 0.8518], ["O", 0.1597, 0.5182, 0.9151], ["O", 0.5017, 0.9897, 0.9617], ["Nb", 0.5939, 0.6044, 0.7165], ["O", 0.3632, 0.4399, 0.8147], ["Nb", 0.8118, 0.6544, 0.7878], ["O", 0.1425, 0.0281, 0.7445], ["O", 0.9331, 0.714, 0.69], ["O", 0.5039, 0.1805, 0.9101], ["O", 0.6612, 0.4897, 0.9186], ["O", 0.3463, 0.4196, 0.9021], ["Nb", 0.5194, 0.8564, 0.9348], ["O", 0.7029, 0.5565, 0.7556], ["O", 0.4779, 0.9465, 0.8525], ["O", 0.6605, 0.851, 0.6443], ["Nb", 0.0388, 0.8983, 0.9286], ["O", 0.2157, 0.0152, 0.9124], ["N", 0.8812, 0.7111, 0.8636], ["Nb", 0.5457, 0.1166, 0.8325], ["O", 0.1931, 0.3602, 0.961], ["O", 0.3749, 0.1642, 0.9627], ["Mg", 0.1685, 0.6955, 0.9356], ["O", 0.9861, 0.6901, 0.8096], ["O", 0.789, 0.6575, 0.9611], ["Nb", 0.6533, 0.997, 0.6612], ["O", 0.8023, 0.1506, 0.6448], ["N", 0.924, 0.4826, 0.7019], ["O", 0.478, 0.5126, 0.9598], ["N", 0.4368, 0.656, 0.8591], ["O", 0.3916, 0.1002, 0.8135], ["N", 0.992, 0.2253, 0.9079], ["Nb", 0.3279, 0.5121, 0.667], ["O", 0.965, 0.591, 0.7556], ["O", 0.7097, 0.6835, 0.8149], ["O", 0.9718, 0.3903, 0.795]]}, "structure_after_r2scan": {"lattice_angstrom": [[9.567, 5.524, 0.0], [-9.567, 5.524, 0.0], [0.0, 0.0, 46.432]], "sites_fractional": [["Ga", 0.0003, 0.5034, 0.6043], ["Ga", 0.1676, 0.8385, 0.6049], ["Ga", 0.9975, 0.0007, 0.6024], ["Ga", 0.1711, 0.3364, 0.6054], ["Ga", 0.3368, 0.6677, 0.6045], ["Ga", 0.3369, 0.1696, 0.6046], ["Ga", 0.5007, 0.5001, 0.6046], ["Ga", 0.6679, 0.8348, 0.6037], ["Ga", 0.5001, 0.0017, 0.6031], ["Ga", 0.6694, 0.3407, 0.6049], ["Ga", 0.8364, 0.671, 0.6026], ["Ga", 0.8337, 0.1687, 0.6046], ["N", 0.1698, 0.671, 0.5918], ["N", 0.3345, 0.0025, 0.5907], ["N", 0.1687, 0.1685, 0.5913], ["N", 0.3354, 0.5013, 0.59], ["N", 0.5006, 0.8346, 0.5901], ["N", 0.5024, 0.3357, 0.5901], ["N", 0.6669, 0.6681, 0.5908], ["N", 0.8319, 0.0031, 0.5896], ["N", 0.668, 0.1725, 0.5911], ["N", 0.8343, 0.503, 0.5896], ["N", 0.0026, 0.8361, 0.589], ["N", 0.0022, 0.3354, 0.5919], ["Ga", 0.1674, 0.6676, 0.5491], ["Ga", 0.3332, 0.0003, 0.5485], ["Ga", 0.1675, 0.1674, 0.5488], ["Ga", 0.3337, 0.5001, 0.5485], ["Ga", 0.4999, 0.8331, 0.5483], ["Ga", 0.5006, 0.3339, 0.5485], ["Ga", 0.6663, 0.6666, 0.5485], ["Ga", 0.8328, 0.0004, 0.548], ["Ga", 0.6671, 0.168, 0.5488], ["Ga", 0.8331, 0.5, 0.5481], ["Ga", 0.0006, 0.8335, 0.5478], ["Ga", 0.0006, 0.3335, 0.5491], ["N", 0.0, 0.5, 0.5346], ["N", 0.1667, 0.8333, 0.5346], ["N", 0.0, 0.0, 0.5346], ["N", 0.1667, 0.3333, 0.5346], ["N", 0.3333, 0.6667, 0.5346], ["N", 0.3333, 0.1667, 0.5346], ["N", 0.5, 0.5, 0.5346], ["N", 0.6667, 0.8333, 0.5346], ["N", 0.5, 0.0, 0.5346], ["N", 0.6667, 0.3333, 0.5346], ["N", 0.8333, 0.6667, 0.5346], ["N", 0.8333, 0.1667, 0.5346], ["Ga", 0.0, 0.5, 0.4924], ["Ga", 0.1667, 0.8333, 0.4924], ["Ga", 0.0, 0.0, 0.4924], ["Ga", 0.1667, 0.3333, 0.4924], ["Ga", 0.3333, 0.6667, 0.4924], ["Ga", 0.3333, 0.1667, 0.4924], ["Ga", 0.5, 0.5, 0.4924], ["Ga", 0.6667, 0.8333, 0.4924], ["Ga", 0.5, 0.0, 0.4924], ["Ga", 0.6667, 0.3333, 0.4924], ["Ga", 0.8333, 0.6667, 0.4924], ["Ga", 0.8333, 0.1667, 0.4924], ["N", 0.1667, 0.6667, 0.4786], ["N", 0.3333, 1.0, 0.4786], ["N", 0.1667, 0.1667, 0.4786], ["N", 0.3333, 0.5, 0.4786], ["N", 0.5, 0.8333, 0.4786], ["N", 0.5, 0.3333, 0.4786], ["N", 0.6667, 0.6667, 0.4786], ["N", 0.8333, 1.0, 0.4786], ["N", 0.6667, 0.1667, 0.4786], ["N", 0.8333, 0.5, 0.4786], ["N", 0.0, 0.8333, 0.4786], ["N", 1.0, 0.3333, 0.4786], ["Ga", 0.1667, 0.6667, 0.4365], ["Ga", 0.3333, 1.0, 0.4365], ["Ga", 0.1667, 0.1667, 0.4365], ["Ga", 0.3333, 0.5, 0.4365], ["Ga", 0.5, 0.8333, 0.4365], ["Ga", 0.5, 0.3333, 0.4365], ["Ga", 0.6667, 0.6667, 0.4365], ["Ga", 0.8333, 1.0, 0.4365], ["Ga", 0.6667, 0.1667, 0.4365], ["Ga", 0.8333, 0.5, 0.4365], ["Ga", 0.0, 0.8333, 0.4365], ["Ga", 1.0, 0.3333, 0.4365], ["N", 0.0, 0.5, 0.4227], ["N", 0.1667, 0.8333, 0.4227], ["N", 0.0, 0.0, 0.4227], ["N", 0.1667, 0.3333, 0.4227], ["N", 0.3333, 0.6667, 0.4227], ["N", 0.3333, 0.1667, 0.4227], ["N", 0.5, 0.5, 0.4227], ["N", 0.6667, 0.8333, 0.4227], ["N", 0.5, 0.0, 0.4227], ["N", 0.6667, 0.3333, 0.4227], ["N", 0.8333, 0.6667, 0.4227], ["N", 0.8333, 0.1667, 0.4227], ["Ga", 0.0, 0.5, 0.3805], ["Ga", 0.1667, 0.8333, 0.3805], ["Ga", 0.0, 0.0, 0.3805], ["Ga", 0.1667, 0.3333, 0.3805], ["Ga", 0.3333, 0.6667, 0.3805], ["Ga", 0.3333, 0.1667, 0.3805], ["Ga", 0.5, 0.5, 0.3805], ["Ga", 0.6667, 0.8333, 0.3805], ["Ga", 0.5, 0.0, 0.3805], ["Ga", 0.6667, 0.3333, 0.3805], ["Ga", 0.8333, 0.6667, 0.3805], ["Ga", 0.8333, 0.1667, 0.3805], ["N", 0.1667, 0.6667, 0.3668], ["N", 0.3333, 1.0, 0.3668], ["N", 0.1667, 0.1667, 0.3668], ["N", 0.3333, 0.5, 0.3668], ["N", 0.5, 0.8333, 0.3668], ["N", 0.5, 0.3333, 0.3668], ["N", 0.6667, 0.6667, 0.3668], ["N", 0.8333, 1.0, 0.3668], ["N", 0.6667, 0.1667, 0.3668], ["N", 0.8333, 0.5, 0.3668], ["N", 0.0, 0.8333, 0.3668], ["N", 1.0, 0.3333, 0.3668], ["H", 0.3333, 1.0, 0.3448], ["H", 0.1667, 0.1667, 0.3448], ["H", 0.3333, 0.5, 0.3448], ["H", 0.5, 0.8333, 0.3448], ["H", 0.6667, 0.6667, 0.3448], ["H", 0.6667, 0.1667, 0.3448], ["H", 0.8333, 0.5, 0.3448], ["H", 0.0, 0.8333, 0.3448], ["H", 1.0, 0.3333, 0.3448], ["Ga", 0.9987, 0.5012, 0.0001], ["Ga", 0.1665, 0.8327, 0.9986], ["Ga", 0.9975, 0.9958, 0.9984], ["Ga", 0.1658, 0.3299, 0.0004], ["Ga", 0.3301, 0.6632, 0.9998], ["Ga", 0.3336, 0.1625, 0.0004], ["Ga", 0.4947, 0.4959, 0.0006], ["Ga", 0.6664, 0.8288, 0.0004], ["Ga", 0.4986, 0.9961, 0.0011], ["Ga", 0.6687, 0.3321, 0.0008], ["Ga", 0.8294, 0.664, 0.0007], ["Ga", 0.8321, 0.1621, 0.0005], ["N", 0.1664, 0.6669, 0.0136], ["N", 0.3323, 0.9959, 0.0144], ["N", 0.1658, 0.1626, 0.0132], ["N", 0.3309, 0.4979, 0.0143], ["N", 0.4992, 0.829, 0.0137], ["N", 0.5002, 0.3318, 0.0133], ["N", 0.6626, 0.6614, 0.0142], ["N", 0.8321, 0.9952, 0.0143], ["N", 0.6657, 0.1636, 0.0138], ["N", 0.8331, 0.5006, 0.0147], ["N", 0.9985, 0.8297, 0.0131], ["N", 0.9989, 0.3326, 0.0129], ["Ga", 0.1668, 0.6673, 0.0555], ["Ga", 0.3328, 0.999, 0.056], ["Ga", 0.1662, 0.1657, 0.0555], ["Ga", 0.3331, 0.5001, 0.056], ["Ga", 0.4999, 0.8325, 0.0558], ["Ga", 0.5001, 0.3333, 0.0557], ["Ga", 0.6663, 0.6661, 0.0561], ["Ga", 0.8335, 0.9991, 0.0559], ["Ga", 0.6666, 0.1661, 0.0559], ["Ga", 0.8337, 0.5006, 0.0562], ["Ga", 0.0002, 0.8331, 0.0553], ["Ga", 1.0, 0.3336, 0.0555], ["N", 0.0, 0.5, 0.0697], ["N", 0.1667, 0.8333, 0.0697], ["N", 0.0, 0.0, 0.0697], ["N", 0.1667, 0.3333, 0.0697], ["N", 0.3333, 0.6667, 0.0697], ["N", 0.3333, 0.1667, 0.0697], ["N", 0.5, 0.5, 0.0697], ["N", 0.6667, 0.8333, 0.0697], ["N", 0.5, 0.0, 0.0697], ["N", 0.6667, 0.3333, 0.0697], ["N", 0.8333, 0.6667, 0.0697], ["N", 0.8333, 0.1667, 0.0697], ["Ga", 0.0, 0.5, 0.1119], ["Ga", 0.1667, 0.8333, 0.1119], ["Ga", 0.0, 0.0, 0.1119], ["Ga", 0.1667, 0.3333, 0.1119], ["Ga", 0.3333, 0.6667, 0.1119], ["Ga", 0.3333, 0.1667, 0.1119], ["Ga", 0.5, 0.5, 0.1119], ["Ga", 0.6667, 0.8333, 0.1119], ["Ga", 0.5, 0.0, 0.1119], ["Ga", 0.6667, 0.3333, 0.1119], ["Ga", 0.8333, 0.6667, 0.1119], ["Ga", 0.8333, 0.1667, 0.1119], ["N", 0.1667, 0.6667, 0.1257], ["N", 0.3333, 1.0, 0.1257], ["N", 0.1667, 0.1667, 0.1257], ["N", 0.3333, 0.5, 0.1257], ["N", 0.5, 0.8333, 0.1257], ["N", 0.5, 0.3333, 0.1257], ["N", 0.6667, 0.6667, 0.1257], ["N", 0.8333, 1.0, 0.1257], ["N", 0.6667, 0.1667, 0.1257], ["N", 0.8333, 0.5, 0.1257], ["N", 0.0, 0.8333, 0.1257], ["N", 1.0, 0.3333, 0.1257], ["Ga", 0.1667, 0.6667, 0.1678], ["Ga", 0.3333, 1.0, 0.1678], ["Ga", 0.1667, 0.1667, 0.1678], ["Ga", 0.3333, 0.5, 0.1678], ["Ga", 0.5, 0.8333, 0.1678], ["Ga", 0.5, 0.3333, 0.1678], ["Ga", 0.6667, 0.6667, 0.1678], ["Ga", 0.8333, 1.0, 0.1678], ["Ga", 0.6667, 0.1667, 0.1678], ["Ga", 0.8333, 0.5, 0.1678], ["Ga", 0.0, 0.8333, 0.1678], ["Ga", 1.0, 0.3333, 0.1678], ["N", 0.0, 0.5, 0.1816], ["N", 0.1667, 0.8333, 0.1816], ["N", 0.0, 0.0, 0.1816], ["N", 0.1667, 0.3333, 0.1816], ["N", 0.3333, 0.6667, 0.1816], ["N", 0.3333, 0.1667, 0.1816], ["N", 0.5, 0.5, 0.1816], ["N", 0.6667, 0.8333, 0.1816], ["N", 0.5, 0.0, 0.1816], ["N", 0.6667, 0.3333, 0.1816], ["N", 0.8333, 0.6667, 0.1816], ["N", 0.8333, 0.1667, 0.1816], ["Ga", 0.0, 0.5, 0.2237], ["Ga", 0.1667, 0.8333, 0.2237], ["Ga", 0.0, 0.0, 0.2237], ["Ga", 0.1667, 0.3333, 0.2237], ["Ga", 0.3333, 0.6667, 0.2237], ["Ga", 0.3333, 0.1667, 0.2237], ["Ga", 0.5, 0.5, 0.2237], ["Ga", 0.6667, 0.8333, 0.2237], ["Ga", 0.5, 0.0, 0.2237], ["Ga", 0.6667, 0.3333, 0.2237], ["Ga", 0.8333, 0.6667, 0.2237], ["Ga", 0.8333, 0.1667, 0.2237], ["N", 0.1667, 0.6667, 0.2375], ["N", 0.3333, 1.0, 0.2375], ["N", 0.1667, 0.1667, 0.2375], ["N", 0.3333, 0.5, 0.2375], ["N", 0.5, 0.8333, 0.2375], ["N", 0.5, 0.3333, 0.2375], ["N", 0.6667, 0.6667, 0.2375], ["N", 0.8333, 1.0, 0.2375], ["N", 0.6667, 0.1667, 0.2375], ["N", 0.8333, 0.5, 0.2375], ["N", 0.0, 0.8333, 0.2375], ["N", 1.0, 0.3333, 0.2375], ["H", 0.3333, 1.0, 0.2595], ["H", 0.1667, 0.1667, 0.2595], ["H", 0.3333, 0.5, 0.2595], ["H", 0.5, 0.8333, 0.2595], ["H", 0.6667, 0.6667, 0.2595], ["H", 0.6667, 0.1667, 0.2595], ["H", 0.8333, 0.5, 0.2595], ["H", 0.0, 0.8333, 0.2595], ["H", 1.0, 0.3333, 0.2595], ["O", 0.6763, 0.9583, 0.916], ["O", 0.1699, 0.3141, 0.764], ["Nb", 0.8533, 0.5313, 0.6684], ["Nb", 0.0279, 0.6776, 0.8508], ["Nb", 0.2802, 0.0423, 0.7715], ["O", 0.2149, 0.8424, 0.7789], ["O", 0.6278, 0.2515, 0.8548], ["O", 0.1581, 0.8688, 0.6442], ["O", 0.1971, 0.7438, 0.7073], ["O", 0.2203, 0.5991, 0.7571], ["O", 0.8679, 0.2124, 0.8556], ["O", 0.0138, 0.9654, 0.6977], ["O", 0.1667, 0.8822, 0.8489], ["O", 0.8377, 0.1326, 0.9619], ["O", 0.1735, 0.8456, 0.9586], ["Nb", 0.3519, 0.4335, 0.8572], ["O", 0.5067, 0.1823, 0.6939], ["N", 0.6792, 0.4777, 0.6992], ["Nb", 0.2972, 0.4733, 0.9339], ["O", 0.9194, 0.9187, 0.9063], ["O", 0.0528, 0.0629, 0.8559], ["O", 0.167, 0.6776, 0.8781], ["O", 0.9726, 0.5128, 0.6428], ["Nb", 0.8711, 0.0389, 0.9327], ["Nb", 0.8336, 0.3387, 0.8219], ["O", 0.6779, 0.3807, 0.6452], ["O", 0.3929, 0.2478, 0.767], ["O", 0.4651, 0.5321, 0.7495], ["O", 0.2019, 0.358, 0.6445], ["Nb", 0.884, 0.0514, 0.8452], ["Nb", 0.4976, 0.3266, 0.6691], ["O", 0.7546, 0.4328, 0.8053], ["O", 0.9071, 0.0734, 0.8078], ["Nb", 0.6378, 0.6223, 0.9355], ["O", 0.9959, 0.533, 0.961], ["N", 0.7163, 0.259, 0.7408], ["Nb", 0.3318, 0.7282, 0.856], ["N", 0.9836, 0.9795, 0.9581], ["Nb", 0.3677, 0.0303, 0.9341], ["O", 0.9068, 0.0559, 0.746], ["Nb", 0.1229, 0.5758, 0.7191], ["O", 0.1709, 0.0795, 0.8022], ["Nb", 0.9354, 0.9187, 0.7354], ["O", 0.6899, 0.1389, 0.8099], ["O", 0.3634, 0.8447, 0.9159], ["O", 0.4909, 0.4808, 0.6443], ["Nb", 0.2128, 0.0657, 0.8403], ["O", 0.8557, 0.6865, 0.6423], ["Nb", 0.5663, 0.1096, 0.7225], ["O", 0.515, 0.6471, 0.691], ["Nb", 0.8334, 0.4833, 0.9362], ["O", 0.9758, 0.6808, 0.9199], ["O", 0.4277, 0.0299, 0.7505], ["Nb", 0.798, 0.4484, 0.7314], ["O", 0.511, 0.9928, 0.6429], ["O", 0.7152, 0.3517, 0.9626], ["O", 0.9053, 0.8014, 0.7705], ["O", 0.7515, 0.766, 0.7235], ["Mg", 0.54, 0.3193, 0.8851], ["O", 0.1613, 0.3805, 0.8622], ["O", 0.2155, 0.4984, 0.6979], ["O", 0.3755, 0.1936, 0.6436], ["Nb", 0.1411, 0.6566, 0.7854], ["Nb", 0.0088, 0.8612, 0.6638], ["O", 0.3206, 0.6577, 0.9597], ["Nb", 0.6959, 0.6778, 0.8583], ["O", 0.8678, 0.3866, 0.9079], ["N", 0.2316, 0.6694, 0.8216], ["O", 0.6525, 0.8024, 0.9604], ["O", 0.6315, 0.0021, 0.7021], ["Nb", 0.3467, 0.3853, 0.7745], ["O", 0.5604, 0.4836, 0.8624], ["O", 0.4739, 0.6584, 0.9209], ["O", 0.3474, 0.2252, 0.8593], ["Nb", 0.0044, 0.348, 0.888], ["O", 0.9658, 0.9724, 0.6409], ["O", 0.3502, 0.6458, 0.6437], ["O", 0.6916, 0.7053, 0.8995], ["O", 0.9462, 0.4704, 0.8519], ["O", 0.3989, 0.3799, 0.6935], ["Mg", 0.9756, 0.205, 0.7754], ["O", 0.7347, 0.8719, 0.8511], ["O", 0.1553, 0.4946, 0.9151], ["O", 0.4903, 0.9734, 0.961], ["Nb", 0.5949, 0.5877, 0.717], ["O", 0.353, 0.4137, 0.8151], ["Nb", 0.8044, 0.6305, 0.7898], ["O", 0.1426, 0.0021, 0.7462], ["O", 0.9407, 0.7041, 0.6901], ["O", 0.4897, 0.1539, 0.9095], ["O", 0.6584, 0.473, 0.9188], ["O", 0.343, 0.3974, 0.9031], ["Nb", 0.5104, 0.8374, 0.9346], ["O", 0.7084, 0.5378, 0.7559], ["O", 0.4766, 0.9224, 0.854], ["O", 0.6631, 0.8464, 0.6437], ["Nb", 0.0272, 0.8731, 0.9292], ["O", 0.2008, 0.987, 0.9116], ["N", 0.8707, 0.6889, 0.8605], ["Nb", 0.5408, 0.0918, 0.834], ["O", 0.1902, 0.3408, 0.9611], ["O", 0.3606, 0.1461, 0.9619], ["Mg", 0.1632, 0.6746, 0.9354], ["O", 0.9852, 0.6626, 0.809], ["O", 0.796, 0.6511, 0.9599], ["Nb", 0.6566, 0.9917, 0.6611], ["O", 0.8045, 0.1458, 0.6445], ["N", 0.9256, 0.466, 0.7007], ["O", 0.4782, 0.4996, 0.9599], ["N", 0.4307, 0.6288, 0.8589], ["O", 0.3872, 0.0734, 0.8141], ["N", 0.9802, 0.1969, 0.9078], ["Nb", 0.3335, 0.5033, 0.6673], ["O", 0.9725, 0.5649, 0.7542], ["O", 0.6872, 0.6548, 0.8134], ["O", 0.9667, 0.3641, 0.7959]]}, "definitions": "The barrier for holes is the channel's valence edge less the insulator's, and that for electrons is the insulator's conduction edge less the channel's. By our own rule, the glass's valence edge passes over one filled level for every 20 anions, which in oxides usually puts it 0.2 to 0.7 eV under the highest, and with nitrogen can put it further. Its conduction edge passes over up to as many empty levels that are spread over fewer than ten atoms.", "run_times": ["r²SCAN and HSE06 on the channel's crystal (4 atoms): 11 s on 16 vCPUs (Intel Xeon).", "melt, quench and vibrations of the glass with PET-MAD, 6 runs (97 atoms): 2,249 to 3,621 s each on 4 vCPUs (AMD EPYC).", "r²SCAN relaxation of the glass in the DFT code, 6 runs (97 atoms): 188 to 632 s each on 16 vCPUs (Intel Xeon).", "levels of the glass in the DFT code, once with HSE06 and twice with dielectric-dependent PBE0, 6 runs (97 atoms): 363 to 1,350 s each on 16 vCPUs (Intel Xeon).", "melt and quench of the insulator on the channel with PET-MAD, 10 runs (284 atoms): 697 to 2,693 s each on 16 vCPUs (AMD EPYC, Intel Xeon).", "r²SCAN relaxation of the stack in the DFT code, 10 runs (374 atoms): 374 to 1,761 s each on 16 vCPUs (Intel Xeon)."]}